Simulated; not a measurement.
{"formula": "K6CoSe4", "space_group": "P6_3mc", "property": "band gap and magnetic moments under pressure", "method": {"name": "r²SCAN+rVV10, from cells of slightly less and more volume with the shape and atoms relaxed, at 0 K", "program": "dft", "known_error": "In our tests of r²SCAN on nine mostly stiff crystals without moments, the gap's dE/d ln V was on average 1.0 eV from the measured one and its dE/dP 7 meV per GPa, though a soft crystal's error per GPa can be many times that, and those tests say nothing of a magnet's slopes."}, "notes": ["The remaining notes are on the crystal's structure and ground state.", "Without a U, the gap in r²SCAN+rVV10 of a compound with moments on an open d shell can be several times too narrow.", "r²SCAN+rVV10 can choose the wrong magnetic order, or give one to a crystal that really has none."], "caution": "Some of these results are doubtful; see the notes after them.", "structure": {"cell": {"a": 10.106, "c": 7.803}, "sites": [["K", "6c", 0.147, 0.853, 0], ["K", "6c", 0.4736, 0.5264, 0.3174], ["Co", "2b", "1/3", "2/3", 0.7021], ["Se", "2b", "1/3", "2/3", 0.0201], ["Se", "6c", 0.198, 0.802, 0.6028]], "relaxed_in": "r²SCAN+rVV10", "starting_structure": "a calculated one from the Materials Project"}, "values": {"gap_slope_with_pressure_meV_per_GPa": 42.0, "gap_slope_with_log_volume_eV": -0.96, "least_direct_gap_slope_with_log_volume_eV": -1.0, "log_moment_slope_with_log_volume": 0.03, "hydrostatic_bulk_modulus_GPa": 22.8}, "ground_state": {"method": "r²SCAN+rVV10", "program": "dft", "energy_above_hull_meV_per_atom": 0, "band_gap_eV": 1.62, "magnetic_order": "antiferromagnetic"}, "notes_on_the_results": {"notes": ["With 2% less and more volume (steps of 0.02 in ln V), and the shape and atoms relaxed, in the same magnetic order, the pressure changes by +0.47 and −0.44 GPa, which is a bulk modulus of 22.8 GPa. Each 1% of volume changes a by 0.25% and c by 0.51%.", "The r²SCAN+rVV10 gap changes by +19 meV when squeezed and by −19 meV when stretched, so dE/d ln V is −0.96 eV and dE/dP is 42.0 meV per GPa.", "The least direct gap changes by +20 meV when squeezed and by −20 meV when stretched, so its dE/d ln V is −1.00 eV and its dE/dP is 43.8 meV per GPa.", "The integral of the spin density's size, which is 0.28 μB per atom, changes by −0.06% when squeezed and by +0.06% when stretched, so d ln m/d ln V is 0.03.", "A slope of under 1 eV in the volume is within the method's error, so even its sign is unsure."]}, "run_times": {"this_property": ["r²SCAN+rVV10 relaxation in a fixed cell, 7 runs (22 atoms, 80 k-points, spin-polarised): from 32 s (1 step) to 85 s (4 steps) on 16 vCPUs (AMD EPYC), summing to 6.5 min.", "r²SCAN+rVV10 single point with band energies, 3 runs (22 atoms, 80 k-points, bands at 21 k-points, spin-polarised): 42 to 44 s each on 16 vCPUs (AMD EPYC), summing to 2.2 min.", "Together these used 2.3 vCPU-hours."]}}